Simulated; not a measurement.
{"formula": "SrZr4(AsO4)6", "space_group": "R-3", "property": "point defect", "of": {"defect": "Nd on Sr's site"}, "method": {"name": "r²SCAN supercell at one k-point, searched from several starting structures in PBEsol, corrected for its size, and set against HSE06's band edges, with the 4f electrons of Nd held in the core, as many as Nd³⁺ has", "program": "VASP 6.6.1, with our DFT code for the band edges and the permittivity, and pydefect 0.10.1 for the correction", "known_error": "This sort of defect wasn't checked systematically, but donors' levels deeper than 0.1 eV were 0.4 eV from measured ones on average, and anion vacancies' 0.6 eV; any level at which the 4f shell of Nd gains or loses an electron is missing, and so is any charge that needs one; formation energies were 0.5 eV off for Schottky and Frenkel pairs, nearly all in halides, and a like calculation of neutral oxygen vacancies was 0.8 eV off."}, "notes": ["Charges from +1 to −1 were calculated, in a supercell of 105 atoms whose images lie 9.6 Å apart. There, at one mean-value k-point, away from Γ, VASP relaxed twelve defect structures with PBEsol, and then, with r²SCAN, the best at each charge that the defect held. A relaxation stops, often at its first step in the second functional, once it is predicted to gain under 4 meV more in the first or 8 meV in the second, and that gain is counted. One that runs out of steps may have up to 50 meV left. The size correction (after Kumagai and Oba) uses a static permittivity of 9.4 to 12.5 by axis.", "The 4f electrons of Nd are held in the core, so any band edge, level or trapping that they would bring is left out.", "This Nd has its usual valence at a charge of +1, so at −1 the last electrons may be trapped on the host's atoms beside it. Only the nearest neighbours are listed, so longer bonds may be left out. HSE06 often makes so wide a gap too narrow, by a few tenths of an eV or, in the widest, by over 2 eV, so levels may lie further from one edge or both than is given, and one just inside the true gap may be missed. The edges' error also passes into the formation energies of charged states, and of those with a shallow or localised carrier.", "The remaining notes are on the crystal's structure and ground state.", "The gap in r²SCAN is typically 20 to 30% too narrow, by our tests."], "values": {"host_band_gap_eV": 6.4, "stable_charges": [1, -1], "transition_levels": [{"charges": "+1/-1", "above_valence_band_eV": 3.98, "below_conduction_band_eV": 2.43}], "formation_energy_with_fermi_level_at_valence_band_top_eV": {"+1": -2.06, "0": 2.55, "-1": 5.89}, "formation_energy_with_fermi_level_in_mid_gap_eV": 1.14, "growth_for_these_energies": {"favours_the_defect": "most", "chemical_potentials_from_elements_at_0_K_eV": {"Nd": -8.85, "Sr": -7.12}, "in_equilibrium_with": ["solid Zr₂O(AsO₄)₂ (structure by analogy)", "solid As₂O₃ from the Materials Project", "solid NdAsO₄ from the Materials Project", "solid ZrAs₂O₇ (structure by analogy)"]}}, "structure": {"cell": {"a": 8.992, "c": 24.056}, "sites": [["Sr", "3a", 0, 0, 0], ["Zr", "6c", 0, 0, 0.1469], ["Zr", "6c", 0, 0, 0.3561], ["As", "18f", 0.0073, 0.287, 0.7477], ["O", "18f", 0.0131, 0.1811, 0.0862], ["O", "18f", 0.0019, 0.8111, 0.192], ["O", "18f", 0.0727, 0.2191, 0.4016], ["O", "18f", 0.0805, 0.216, 0.696]], "relaxed_in": "r²SCAN", "starting_structure": "a calculated one from the Materials Project"}, "ground_state": {"method": "r²SCAN", "program": "our DFT code", "energy_above_hull_meV_per_atom": 0, "magnetic_order": "none"}, "notes_on_the_results": {"notes": ["Aligned by the mean electrostatic potential, HSE06's valence-band top lies 0.81 eV below r²SCAN's, and its conduction-band bottom 0.44 eV above r²SCAN's, whose gap is 5.15 eV with the supercell's settings. Unless it is said below, a deep level stays put while those edges move, so its depth changes by that edge's shift.", "The level (+1/−1) takes more than one electron at once (negative U), and there the charge 0 lies 0.64 eV higher.", "At a charge of +1, it has 8 O at 2.39 to 2.88 Å, where Sr had 6 O at 2.60 Å, and lies 0.5 Å off the site. At a charge of −1, it has 5 O at 2.20 to 2.58 Å, where Sr had 6 O at 2.60 Å (of which 2 O are now 2.85 to 3.21 Å away), and lies 1.0 Å off the site, and 2 O atoms have moved 0.7 to 0.9 Å off their sites.", "O₂ is taken as no richer than at 1000 K and 1 bar, and all else is at 0 K. With the Fermi level less than 2.06 eV above the valence-band top, or less than 0.51 eV below the conduction-band bottom, its energy is below zero, so it would form until it had pushed the Fermi level back."]}, "run_times": {"this_property": ["Our DFT code, r²SCAN single point (35 atoms, 16 k-points): 10 s on 4 vCPUs (AMD EPYC).", "Our DFT code, HSE06 single point with band energies (35 atoms, 16 k-points, bands at 2 k-points): 2.6 min on 16 vCPUs (AMD EPYC).", "Our DFT code, r²SCAN single point with band energies (35 atoms, 50 k-points, bands at 4 k-points): 12 s on 16 vCPUs (AMD EPYC).", "Our DFT code, r²SCAN DFPT Γ-point phonons, permittivity and Born charges with their ground state (35 atoms, 16 k-points, further k-points of its own for the field's response): 83 s on 16 vCPUs (AMD EPYC).", "pydefect, finite-size charge corrections, 10 runs: 2 to 3 s each on 4 vCPUs (AMD EPYC), summing to 29 s.", "Its runs, timed or not, include those on the perfect crystal, and any on an element, but not those behind its hull of competing phases."]}}